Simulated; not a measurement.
{"formula": "BaSrNb2O6", "space_group": "P4/mmm", "property": "plasma frequency and Fermi velocity", "method": {"name": "r²SCAN", "program": "The DFT code and BoltzTraP2 26.3.1", "known_error": "In our tests on 28 metals, its plasma frequencies missed the measured ones by 13% in the median and were mostly too high, most of all in the magnets Fe and FeSn, at 1.7 and 2.6 times the measured."}, "notes": ["BoltzTraP2 interpolated the bands from 160 irreducible k-points. The sums over the Fermi surface are at 300 K, without spin–orbit coupling. The plasma frequency is Drude's, unscreened. All electrons are taken to have one mean free path λ, which isn't calculated. Correlations that make electrons heavier are left out."], "structure": {"cell": {"a": 4.07, "c": 8.127}, "sites": [["Ba", "1a", 0, 0, 0], ["Sr", "1b", 0, 0, 0.5], ["Nb", "2h", 0.5, 0.5, 0.2535], ["O", "1c", 0.5, 0.5, 0], ["O", "1d", 0.5, 0.5, 0.5], ["O", "4i", 0, 0.5, 0.2569]], "relaxed_in": "r²SCAN", "starting_structure": "a calculated one, made by putting other elements into a structure from the Materials Project or the Crystallography Open Database and relaxing it with the learned potential PET-OMat"}, "values": {"plasma_frequency_eV": 4.73, "rms_fermi_velocity_1e5_m_per_s": 6.91, "resistivity_times_mean_free_path_1e-16_ohm_m2": 15.2, "lowest_plasma_frequency_eV": 4.73, "highest_plasma_frequency_eV": 4.75, "resistivity_times_mean_free_path_along_best_axis_1e-16_ohm_m2": 15.0, "resistivity_times_mean_free_path_along_worst_axis_1e-16_ohm_m2": 15.6}, "ground_state": {"method": "r²SCAN", "program": "dft", "energy_above_hull_meV_per_atom": 1, "magnetic_order": "none"}, "notes_on_the_results": {"notes": ["The plasma frequency is 4.73 eV in the ab plane and 4.75 along c, with a root mean square of 4.73. On their own k-mesh, these sums have 0.24 states per eV and atom at the Fermi level.", "The resistivity times λ is 15.0 × 10⁻¹⁶ Ω m² in the ab plane and 15.6 along c, with a harmonic mean of 15.2."]}, "run_times": {"this_property": ["r²SCAN single point with band energies (10 atoms, 384 k-points, bands at 65 k-points): 16 s on 4 vCPUs (AMD EPYC).", "r²SCAN single point with band energies, 2 runs (10 atoms, 384 k-points): 10 s (bands at 160 k-points) and 15 s (bands at 320 k-points) on 16 vCPUs (AMD EPYC).", "BoltzTraP2, band interpolation and Boltzmann transport, 2 runs (10 atoms, 6 bands): 9 s (65 irreducible k-points) and 11 s (160 irreducible k-points) on 4 vCPUs (AMD EPYC).", "Together these used 9.1 vCPU-minutes."]}}